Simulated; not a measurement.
{"formula": "ZrFeB4", "space_group": "Cmmm", "property": "magnetocrystalline anisotropy and orbital moments", "method": {"name": "r²SCAN with spin–orbit coupling, in the projected form, by second variation, summed by tetrahedra", "program": "dft", "known_error": "On 20 ferromagnetic metals in our tests, given their measured structures and orders, it had the measured easy direction for 16 and the anisotropy constant within a factor of two for 10, but another order can reverse its sign. r²SCAN has no unique form for spins that can tilt. On 60 random magnets with small cells, in the DFT code but with smearing, older PAW data and coarser k-meshes, the spin–orbit part in its multicollinear form, which we trust less, differed from the projected form's by a median of 21%, and had the other sign for 6. In the projected form, second variation came within 10% of self-consistent runs for 56 of the 58 of those that had both."}, "notes": ["The anisotropy is for 0 K, and includes the dipolar energy. We haven't tested the orbital moments against measurements.", "The remaining notes are on the crystal's structure and ground state.", "r²SCAN can give a metal moments that are too large, or that the real one lacks, and can choose the wrong order."], "values": {"anisotropy_constant_MJ_per_m3": 0.29, "anisotropy_energy_meV_per_magnetic_atom": 0.097, "easy_axis": "c", "hard_axis": "[1 0.15 0]", "direction_is_clear_of_the_k_point_error": true, "orbital_moments_μB": {"spins along c": {"Fe": 0.039}, "spins along [1 −4 0]": {"Fe": 0.027}}}, "structure": {"cell": {"a": 7.098, "b": 9.079, "c": 3.28}, "sites": [["Zr", "4i", 0, 0.1979, 0], ["Fe", "4g", 0.3228, 0, 0], ["B", "4h", 0.1225, 0, 0.5], ["B", "4j", 0, 0.4068, 0.5], ["B", "8q", 0.2236, 0.3421, 0.5]], "relaxed_in": "r²SCAN", "starting_structure": "a calculated one, made by putting other elements into a structure from the Materials Project or the Crystallography Open Database and relaxing it with the learned potential PET-OMat"}, "ground_state": {"method": "r²SCAN", "program": "dft", "energy_above_hull_meV_per_atom": 0, "magnetic_order": "antiferromagnetic"}, "notes_on_the_results": {"notes": ["In the calculated order, spins are parallel out to 2.52 Å, and opposed in all of the Fe–Fe pairs at 3.28 Å and in all at 4.13 Å. The real crystal's pattern can be another.", "Spin–orbit coupling is added to the collinear state by second variation. In r²SCAN the spin moments within atomic spheres are Fe ±1.41 μB.", "The easiest direction is c. Spins along [1 −4 0] cost 0.097 meV per magnetic atom more, and along [1 0.15 0], the hardest, 0.171. The barrier between the first two is K = 0.294 MJ/m³, to within about 0.005 from the k-points and how they are summed. The order has less symmetry than the crystal, and this is for the domain whose spins are reversed by the shortest step along [1 −1 0] and kept by that along [110].", "In meV per magnetic atom, the energy along [1 −4 0] less that along c is made of +0.107 from spin–orbit coupling in second variation with smearing, −0.001 from removing the smearing and −0.009 from the dipolar fields between the atoms (without a sample's shape). Half the change in each element's spin–orbit energy is Zr +0.009, Fe +0.099, B +0.000. That splits what two elements cause together equally between them, and would add up to the first part if second order were exact.", "Orbital moments are means over a site's atoms, projected on orthogonalised (Löwdin) atomic orbitals, in second variation, and positive where parallel to the atom's spin.", "The dipolar part is summed over the spin density of the run without spin–orbit coupling. It leaves out each atom's field on itself, taking an atom to be all the points that lie nearest to it. With touching spheres as the atoms, it would be −0.010 meV per magnetic atom, in place of −0.009.", "In its projected form, r²SCAN sees the spin density only along the direction that is being tested, so a tilt of the spins away from that direction has no exchange field.", "The finest k-mesh has 1,728 points. The directions' energies are summed on it by tetrahedra, which have no smearing but converge more slowly with the k-mesh. The density, the spin and orbital moments and the elements' shares have a Gaussian smearing of 0.1 eV. The PAW data and the cutoff, of 561 eV, are the defaults of the DFT code."]}, "run_times": {"this_property": ["r²SCAN single point (24 atoms, 216 k-points, spin-polarised): 29 s on 8 vCPUs (Intel Xeon).", "NumPy and SciPy, dipolar sum over the spin density: 8 s on 8 vCPUs (Intel Xeon).", "r²SCAN single point with force-theorem magnetic anisotropy, continued from the converged state (24 atoms, 216 k-points, 1,728-point k-mesh for the non-self-consistent bands, spin-polarised): 9.1 min on 8 vCPUs (Intel Xeon).", "Together these used 78 vCPU-minutes."]}}